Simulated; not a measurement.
{"formula": "CsFeOsO6", "space_group": "P312", "property": "orbital make-up of the electronic states", "method": {"name": "r²SCAN+U (U = 2.5 eV on Fe), with Löwdin's projections of the states", "program": "our DFT code", "known_error": "In our tests on eleven compounds of Cr to Ni, VASP's U, which acts on other orbitals than our DFT code's, gave the d states 1 to 9 points more of the valence edge, in one made the lowest empty state another band's, and moved the d states' centre up by up to 0.4 eV and the anion's p down by up to 0.6 in the five where those were compared, while another choice of orbitals often changes a share by 10 to 60% of itself."}, "notes": ["Our DFT code projects the states on free atoms' orbitals, made orthogonal by Löwdin's method, and our own script averages over energy, so counts and shares are approximate.", "A shell's centre is the mean energy of the middle 80% of its filled states, over all its element's atoms, and its marks are the means around their 10% and 90% points. Its count includes its share of the bonds, so a formally empty shell has one too.", "What a shell has below the lowest energy that is counted, as in the 2s bands of N, O and F, is left out, so its count can be short.", "Energies are from the valence-band top, and states are counted down to −12 eV, or −17 for Cs 5p. A shell may have gaps between its marks, so its centre is a mean and needn't be a level. Weight in a distant band can pull a mark far out, and the centre too.", "The U lowers the filled states of the shell that it acts on and raises the empty ones, so these figures depend on its size.", "The shares of the highest filled and the lowest empty state are means over any states that are degenerate with them. Those within 0.3 eV can differ, since a flatter band nearby can outweigh that state.", "The rest of the states lies in shells that aren't named, such as most elements' outer s, or in no orbital, as between the atoms. Most metals' empty p shells aren't projected on, so their neighbours' counts and shares take in part of that weight.", "The empty d shell of Cs isn't projected on, so the other atoms' shares take in part of that weight.", "These states are calculated without spin–orbit coupling, which would split Cs 5p and Os 5d.", "The remaining notes are on the crystal's structure and ground state.", "In our tests on oxides, the gap in r²SCAN with a U missed measured ones by 0.5 eV on average, and was about as often too wide as too narrow.", "r²SCAN+U can choose the wrong magnetic order, or give one to a crystal that really has none."], "structure": {"cell": {"a": 5.245, "c": 6.551}, "sites": [["Cs", "1a", 0, 0, 0], ["Fe", "1d", "1/3", "2/3", 0.5], ["Os", "1f", "2/3", "1/3", 0.5], ["O", "6l", 0.4164, 0.0221, 0.6654]], "relaxed_in": "r²SCAN+U (U = 2.5 eV on Fe)", "starting_structure": "a calculated one from the Alexandria database"}, "values": {"filled_shells": {"Cs 5p": {"electrons_per_atom": 6.0, "centre_eV": -6.14, "lower_mark_eV": -6.8, "upper_mark_eV": -5.2}, "Fe 3d": {"electrons_per_atom": 5.6, "centre_eV": -5.58, "lower_mark_eV": -7.2, "upper_mark_eV": -1.7}, "Os 5d": {"electrons_per_atom": 4.6, "centre_eV": -6.07, "lower_mark_eV": -7.1, "upper_mark_eV": -4.1}, "O 2p": {"electrons_per_atom": 4.8, "centre_eV": -2.83, "lower_mark_eV": -6.4, "upper_mark_eV": -0.9}}, "shares_within_0.3_eV_of_the_valence_band_top_percent": {"O 2p": 83, "Fe 3d": 13, "Os 5d": 1, "the rest": 2}, "shares_within_0.3_eV_of_the_conduction_band_bottom_percent": {"O 2p": 46, "Os 5d": 44, "Fe 3d": 3, "the rest": 7}, "shares_of_the_highest_filled_state_percent": {"O 2p": 84, "Fe 3d": 13, "Os 5d": 1, "the rest": 2}, "shares_of_the_lowest_empty_state_percent": {"Os 5d": 46, "O 2p": 41, "Fe 3d": 3, "the rest": 10}}, "ground_state": {"method": "r²SCAN+U", "program": "our DFT code", "energy_above_hull_meV_per_atom": 124, "magnetic_order": "antiferromagnetic"}, "notes_on_the_results": {"notes": ["The highest energy at which Cs 5p holds most of the states is −6.05 eV, with no empty range between that and the next filled states."]}, "run_times": {"this_property": ["Our DFT code, r²SCAN+U single point with density of states (18 atoms, 120 k-points, 594-point k-mesh for the density of states, spin-polarised): 97 s on 16 vCPUs (Intel Xeon)."]}}